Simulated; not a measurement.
{"formula": "La2CuZnO6", "space_group": "R-3", "property": "relaxed structure and formation energy", "method": {"name": "r²SCAN", "program": "dft", "known_error": "On oxides and halides in our tests, it missed measured formation enthalpies by 0.07 eV per atom and volumes by 1% on average. Its competing phases and elements may have used any of our builds. Put on one zero, their energies agreed within 0.13 meV per atom in nine of ten, but about one magnetic run in fifty ended in another state."}, "notes": ["A learned potential took the relaxation's first steps, and DFT finished it. No distortion of lower symmetry was looked for, except any that an order of spins or orbitals brings, so the crystal may be unstable against one.", "The hull is built from a list of measured and predicted phases of these elements, in the same method. Most of those were relaxed by a learned potential and then loosely by DFT, which in a few left the potential's cell as it was.", "In our tests the cohesive energies of 22 transition metals missed by 0.4 eV per atom on average, and a compound carries its elements' errors in proportion.", "The states at the Fermi level are averaged over about 0.1 eV.", "Through its 9 O, La shares faces with 1 Cu and 1 Zn, edges with 6 La, 3 Cu and 3 Zn, and corners with 6 La. Through its 6 O, Cu shares faces with 2 La, edges with 6 La, and corners with 6 Zn. Through its 6 O, Zn shares faces with 2 La, edges with 6 La, and corners with 6 Cu.", "Our list of phases has no other structure of this formula, so none was compared.", "Without a U, r²SCAN can turn an insulating oxide or halide with moments into a metal.", "r²SCAN can give a metal moments that are too large, or that the real one lacks, and can choose the wrong order."], "caution": "Some of these results are doubtful; see the notes after them.", "structure": {"cell": {"a": 5.542, "c": 13.214}, "sites": [["La", "6c", 0, 0, 0.2493], ["Cu", "3a", 0, 0, 0], ["Zn", "3b", 0, 0, 0.5], ["O", "18f", 0.0086, 0.4453, 0.7491]], "relaxed_in": "r²SCAN", "before_relaxation": {"source": "a calculated one from the Alexandria database", "space_group": "R-3", "cell": {"a": 5.623, "c": 13.258}, "sites": [["La", "6c", 0, 0, 0.2484], ["Cu", "3a", 0, 0, 0], ["Zn", "3b", 0, 0, 0.5], ["O", "18f", 0.0099, 0.4378, 0.7497]]}}, "values": {"formation_energy_eV_per_atom": -2.356, "energy_above_hull_meV_per_atom": 46, "cohesive_energy_eV_per_atom": 5.38, "band_gap_eV": 0.0, "states_at_fermi_level_per_eV_per_atom": 0.14, "unenhanced_sommerfeld_coefficient_mJ_per_K2_per_mol_of_atoms": 0.32, "density_g_per_cm3": 7.12, "volume_Å3_per_atom": 11.72, "magnetic_order": "ferromagnetic", "kind_of_order_is_decided_in_this_method": true, "net_moment_μB_per_formula_unit": 1.0, "dimensions_of_bonding": 3, "is_polar": false, "nearest_neighbours_Å": {"Cu–O": 1.93, "Zn–O": 2.01, "La–O": 2.44}, "neighbours": {"La": "9 O (3 at 2.44, 3 at 2.72 and 3 at 2.76 Å) [3 more O at 3.10 Å]", "Cu": "6 O at 1.93 Å [CuO₆ octahedron]", "Zn": "6 O at 2.01 Å [ZnO₆ octahedron]", "O": "1 Cu at 1.93 Å, 1 Zn at 2.01 Å (Cu–O–Zn 161°) and 3 La (1 at 2.44, 1 at 2.72 and 1 at 2.76 Å)"}, "shortest_distances_of_other_pairs_Å": {"La–Cu": 3.29, "La–Zn": 3.31, "La–La": 3.87, "Cu–Zn": 3.88}, "lowest_mixture_of_other_formulas": [{"formula": "LaCuO3", "space_group": "R-3c", "share_of_atoms": 0.5, "formation_energy_eV_per_atom": -2.266, "structure_is_from": "the Materials Project"}, {"formula": "La2O2(O2)", "space_group": "C2/m", "share_of_atoms": 0.3, "formation_energy_eV_per_atom": -3.141, "structure_is_by_analogy": true}, {"formula": "ZnO", "space_group": "P6_3mc", "share_of_atoms": 0.2, "formation_energy_eV_per_atom": -1.636, "structure_is_from": "the Materials Project"}], "energy_above_that_mixture_meV_per_atom": 46}, "notes_on_the_results": {"notes": ["The formation energy is relative to double hcp La, fcc Cu, hcp Zn and O₂ molecules.", "The Cu ions lie on a symmetry axis and, by a rough count from the net moment, may have their d level partly filled, and no run started from a Jahn–Teller distortion that alternates from ion to ion. So r²SCAN could have missed a gap that needs such a distortion, or an order of the orbitals or charges.", "Its electrons could fill whole bands, but these overlap the next by at least 1.18 eV."]}, "run_times": {"relaxation_and_ground_state": ["The learned potential PET-MAD, first guess at the structure, which DFT may not use (10 atoms): 9 s on 4 vCPUs (AMD EPYC).", "r²SCAN single point, 5 runs (10 atoms): from 6 s (98 k-points, spin-polarised) to 14 s (256 k-points, spin-polarised, light settings) on 4 vCPUs (AMD EPYC), summing to 46 s.", "r²SCAN single point, 8 runs (spin-polarised): from 6 s (20 atoms, 81 k-points, light settings) to 1.7 min (40 atoms, 256 k-points) on 16 vCPUs (AMD EPYC), summing to 3.9 min.", "r²SCAN relaxation, 3 runs (spin-polarised): from 12 s (10 atoms, 7×7×7 k-mesh, 5 steps) to 88 s (40 atoms, 84 k-points, 8 steps) on 16 vCPUs, summing to 3.1 min.", "r²SCAN single point with band energies, 2 runs (10 atoms, 1,024 k-points, spin-polarised): 15 s (bands at 44 k-points) and 23 s (bands at 294 k-points) on 16 vCPUs (AMD EPYC).", "Together these used 2.1 vCPU-hours."]}}